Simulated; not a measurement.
{"formula": "LiPdPaS3", "space_group": "Cmcm", "property": "refractive index and optical absorption", "method": {"name": "r²SCAN+rVV10 by independent particles, moved to HSE06's gap, without excitons, local fields, phonons or spin–orbit coupling", "program": "dft", "known_error": "In our tests on 54 crystals with direct gaps over 1.2 eV, it missed the refractive index measured below the gap by 3% on average, while Abbe numbers were about a quarter too high, and absorption near the edge was often only half the measured."}, "notes": ["Local fields would lower the index and the absorption most for light polarised perpendicular to its layers. In our tests on four layered semiconductors, that index less the one within the layers was 0.2 to 0.6 too high, so a large birefringence may be half the real one, and a small one many times too small or of the wrong sign. If p, d or f levels of Pa form a band edge, spin–orbit coupling mixes them, which can brighten a weak or forbidden transition, though not one that parity forbids. r²SCAN+rVV10 misplaces the f levels of Pa, so the transitions from or to them are unreliable.", "The onsets share the error of HSE06's gap. In our three tests on gaps that end in an empty f level, HSE06 without spin–orbit coupling lay 0 to 1.1 eV above the measured optical gap.", "Coordinates of k are in the reciprocal axes of the conventional cell.", "The remaining notes are on the crystal's structure and ground state.", "Few compounds of Pa have been made, so a missing competing phase is likelier than usual.", "With spin–orbit coupling a gap in r²SCAN+rVV10 is usually too narrow, so it needn't be nearer the real one than the gap without."], "caution": "Some of these results are doubtful; see the notes after them.", "values": {"refractive_index_at_long_wavelengths": 2.94, "electronic_permittivity": 8.62, "refractive_index_at_589_nm": 4.02, "refractive_index_at_589_nm_by_polarisation": {"along a": 4.49, "along b": 3.17, "along c": 4.34}, "birefringence_at_long_wavelengths": 0.491, "birefringence_at_589_nm": 1.322, "abbe_number": null, "onset_of_direct_absorption_at_1_per_μm_eV": 2.04, "onset_above_band_gap_eV": 0.45, "onset_of_direct_absorption_at_10_per_μm_eV": 2.1, "direct_absorption_at_589_nm_per_μm": 11, "efficiency_of_an_ideal_solar_cell_0.5_μm_thick_by_direct_absorption_percent": 17.1}, "structure": {"cell": {"a": 3.919, "b": 12.175, "c": 10.129}, "sites": [["Li", "4c", 0, 0.2599, 0.25], ["Pd", "4c", 0, 0.5308, 0.25], ["Pa", "4a", 0, 0, 0], ["S", "4c", 0, 0.9082, 0.25], ["S", "8f", 0, 0.3581, 0.5568]], "relaxed_in": "r²SCAN+rVV10", "starting_structure": "a calculated one from the Alexandria database"}, "ground_state": {"method": "r²SCAN+rVV10", "program": "dft", "energy_above_hull_meV_per_atom": 50, "magnetic_order": "none"}, "notes_on_the_results": {"notes": ["Every transition is moved up by 0.80 eV, which makes the least direct gap 1.83 eV, as in HSE06. The band gap in HSE06 is 1.59 eV, and without phonons nothing is absorbed between the two.", "The transition across r²SCAN+rVV10's least direct gap, at the zone-boundary point k = (0, 1, 0), is forbidden or nearly so: its Kane energy 2|p|²/m is under 0.01 eV. The first transition at that point whose mean Kane energy is 1 eV or more lies 2.63 eV higher.", "The polarisations' onsets lie close together: their spread, from where one reaches 1 per μm to where all do, is 0.07 eV.", "Up to 9 eV, the mean ε₂, smoothed by 0.1 eV, has peaks of 10 at 2.6 eV, 7.4 at 5.1 eV and 6.7 at 5.7 eV.", "Light of 589 nm lies above the direct gap, so the index there is the real part of a complex one, which we haven't tested and which can change fast with the wavelength. The mean index rises by 0.1196 from 656 to 486 nm, for an Abbe number of 24.9, which doesn't count, since the crystal absorbs at or near those wavelengths.", "Sunlight (AM1.5G) offers 25.8 mA/cm² above the band gap of 1.59 eV, of which a film 500 nm thick on a mirror, with no reflection at its front, absorbs 14.6 by direct transitions. With only the radiative loss of a perfect absorber with that gap, a film's efficiency would be 17.1%.", "Spin–orbit coupling, which is left out, narrows the least direct gap by 0.14 eV, and may move the onsets by as much.", "The remaining notes are on the crystal's structure and ground state.", "At its size, the gap in r²SCAN+rVV10 is typically 20 to 40% too narrow, by our tests, and can be under half the real one."]}, "run_times": {"this_property": ["HSE06 single point with band energies (12 atoms, 96 k-points, bands at 2 k-points): 2.2 min on 16 vCPUs (Intel Xeon).", "r²SCAN+rVV10 single point with independent-particle optics (12 atoms, 162 k-points, 133 bands, k·p interpolation between the k-points): 90 s on 4 vCPUs (AMD EPYC).", "r²SCAN+rVV10 single point with independent-particle optics (12 atoms, 162 k-points, 1 k-point for the optics, 52 empty bands): 40 s on 4 vCPUs (AMD EPYC).", "Together these used 44 vCPU-minutes."]}}